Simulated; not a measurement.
{"formula": "Ce4IrBr5", "space_group": "C2/m", "property": "plasma frequency and Fermi velocity", "method": {"name": "r²SCAN+U (U = 1 eV on Ce)", "program": "The DFT code and BoltzTraP2 26.3.1", "known_error": "In our tests on 28 metals, its plasma frequencies missed the measured ones by 13% in the median and were mostly too high, most of all in the magnets Fe and FeSn, at 1.7 and 2.6 times the measured."}, "notes": ["BoltzTraP2 interpolated the bands from 10112 irreducible k-points. The sums over the Fermi surface are at 300 K, without spin–orbit coupling. The plasma frequency is Drude's, unscreened. All electrons are taken to have one mean free path λ, which isn't calculated. Correlations that make electrons heavier are left out.", "These figures depend on the U, and this method can leave a real Mott insulator metallic.", "These are the figures of the magnetic order that is given, and can change much with that order.", "Where Ce's 4f states lie at the Fermi level, their correlation can make the real velocity and plasma frequency far lower.", "The remaining notes are on the crystal's structure and ground state.", "r²SCAN+U can choose the wrong magnetic order, or give one to a crystal that really has none."], "caution": "Some of these results are doubtful; see the notes after them.", "values": {"plasma_frequency_eV": 0.68, "rms_fermi_velocity_1e5_m_per_s": 2.24, "resistivity_times_mean_free_path_1e-16_ohm_m2": 268, "lowest_plasma_frequency_eV": 0.16, "highest_plasma_frequency_eV": 1.13, "resistivity_times_mean_free_path_along_best_axis_1e-16_ohm_m2": 101, "resistivity_times_mean_free_path_along_worst_axis_1e-16_ohm_m2": null, "spin_polarisation_of_current_percent": -96}, "structure": {"cell": {"a": 18.79, "b": 4.333, "c": 8.787, "beta": 105.41}, "sites": [["Ce", "4i", 0.1484, 0, 0.0865], ["Ce", "4i", 0.4983, 0, 0.776], ["Ir", "2a", 0, 0, 0], ["Br", "2c", 0, 0, 0.5], ["Br", "4i", 0.3284, 0, 0.6621], ["Br", "4i", 0.3284, 0, 0.1517]], "relaxed_in": "r²SCAN+U (U = 1 eV on Ce)", "starting_structure": "a calculated one from the Open Quantum Materials Database"}, "ground_state": {"method": "r²SCAN+U", "program": "dft", "energy_above_hull_meV_per_atom": 5, "magnetic_order": "ferromagnetic", "kind_of_order_is_decided_in_this_method": false}, "notes_on_the_results": {"notes": ["The plasma frequency is 1.13 eV along b, 0.29 at 7° from c and 0.16 at 7° from the normal to the bc plane, with a root mean square of 0.68.", "The resistivity times λ is 101 × 10⁻¹⁶ Ω m² along b, 1100 at 9° from c and 2800 at 9° from the normal to the bc plane, with a harmonic mean of 268. A product of over 999 isn't given as a value, since it is only rough, and the k-mesh's noise can make it far too low.", "The mean plasma frequency is 0.09 eV for the majority spin and 0.67 eV for the minority spin, which add in squares. In these sums the two spins have 0.01 and 0.11 states per eV and atom, with root-mean-square velocities of 1.15 and 2.30 × 10⁵ m/s. With one relaxation time, the current's spin polarisation is 96%, in favour of the minority spin.", "These figures aren't quite converged: between the two densest k-meshes that were used, the lowest, the middle and the highest plasma frequency differ by 0.00, 0.01 and 0.04 eV, and their root mean square by 4%.", "A plasma frequency under 0.2 eV may be mostly the k-mesh's noise.", "Its free electrons move almost only along one direction. Such a metal often opens a gap by a Peierls distortion, which needs a larger cell or less symmetry than the relaxation allows.", "In this method it has few carriers, whose number rests on a slight overlap of the bands, so these figures are only rough.", "The remaining notes are on the crystal's structure and ground state.", "The magnetic order is undecided, since the lowest states are too close to rank with confidence.", "The magnetic order is in doubt, since the runs that ranked the orders may have filled the orbitals differently.", "The crystal comes out as a metal with its U, which suits insulators: a U favours moments, and an order of charges or orbitals that would open a gap can be missed.", "The ground state leaves out spin–orbit coupling, which would change its few states at the Fermi level."]}, "run_times": {"this_property": ["r²SCAN+U single point with band energies, 55 runs (10 atoms, 288 k-points, spin-polarised): from 6.9 min (bands at 320 k-points) to 42 min (bands at 669 k-points) on 16 vCPUs, summing to 21 h.", "BoltzTraP2, band interpolation and Boltzmann transport, 4 runs (10 atoms, 11 bands): from 3 s (457 irreducible k-points) to 6 s (168 irreducible k-points) on 4 vCPUs, summing to 20 s.", "BoltzTraP2, band interpolation and Boltzmann transport, 2 runs (10 atoms, 11 bands): 26 s (3,345 irreducible k-points) and 3.5 min (10,112 irreducible k-points) on 32 vCPUs (AMD EPYC).", "Together these used 333 vCPU-hours."]}}